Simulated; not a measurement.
{"formula": "YCoC", "space_group": "P4_2/mmc", "property": "magnetic moments under pressure", "method": {"name": "r²SCAN, from cells of slightly less and more volume with the shape and atoms relaxed, at 0 K", "program": "dft", "known_error": "In our tests of r²SCAN on three strongly magnetic metals, the net moment's fall with pressure was within 12% of the measured one in two of them, but three times too small in YFe₂, and in 29 crystals whose d ln m/d ln V was 1 or more, another meta-GGA found no magnetic order in half, and typically differed by a factor of two in the rest."}, "notes": ["The remaining notes are on the crystal's structure and ground state.", "r²SCAN can give a metal moments that are too large, or that the real one lacks, and can choose the wrong order."], "structure": {"cell": {"a": 3.632, "c": 6.946}, "sites": [["Y", "2e", 0, 0, 0.25], ["Co", "2b", 0.5, 0.5, 0], ["C", "2c", 0, 0.5, 0]], "relaxed_in": "r²SCAN", "starting_structure": "a calculated one from the Materials Project"}, "values": {"log_moment_slope_with_log_volume": 1.25, "hydrostatic_bulk_modulus_GPa": 134}, "ground_state": {"method": "r²SCAN", "program": "dft", "energy_above_hull_meV_per_atom": 0, "magnetic_order": "antiferromagnetic"}, "notes_on_the_results": {"notes": ["With 2% less and more volume (steps of 0.02 in ln V), and the shape and atoms relaxed, in the same magnetic order, the pressure changes by +2.78 and −2.57 GPa, which is a bulk modulus of 134 GPa. Each 1% of volume changes a by 0.28% and c by 0.44%.", "The integral of the spin density's size, which is 0.59 μB per atom, changes by −2.53% when squeezed and by +2.45% when stretched, so d ln m/d ln V is 1.25."]}, "run_times": {"this_property": ["r²SCAN relaxation in a fixed cell, 5 runs (24 atoms, 245 k-points, spin-polarised): from 27 s (1 step) to 82 s (2 steps) on 16 vCPUs, summing to 3.7 min."]}}